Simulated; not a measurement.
{"formula": "InVSe2", "space_group": "Cm", "property": "electric field gradients and quadrupole couplings", "method": {"name": "r²SCAN+rVV10", "program": "dft", "known_error": "In our tests on 74 crystals, none a known magnet or with a U, 83 quadrupole couplings lay typically 10% from the measured ones, but small ones can be far off, and in four salts with nearly degenerate d orbitals Fe's Mössbauer splittings were mostly 1.6 to 3 times too large."}, "notes": ["The gradients are for atoms at rest. Vzz is the tensor's principal value of largest size. A coupling is the size of eQVzz/h, for the isotope's tabulated quadrupole moment Q (Stone, IAEA, INDC(NDS)-0833, 2021). A site's number counts its element's sites in the structure's order.", "Spin–orbit coupling is left out, which can move the gradients at and beside In. In our tests it moved some heavy elements' by next to nothing, and Bi's in Bi₂Se₃ by over half.", "The gradients are those of the magnetic state, whose order, uneven filling of the orbitals or slight distortion can give a site a gradient or an asymmetry that the structure's symmetry forbids. Where it makes a site's atoms differ, the largest is given. An NQR line leaves out the hyperfine field of that order, which would split it.", "The remaining notes are on the crystal's structure and ground state.", "r²SCAN+rVV10 can choose the wrong magnetic order, or give one to a crystal that really has none."], "caution": "The crystal's structure or ground state is in some doubt; see the notes after the results.", "structure": {"cell": {"a": 16.421, "b": 3.719, "c": 6.177, "beta": 95.69}, "sites": [["In", "2a", 0, 0, 0], ["In", "2a", 0.4235, 0, 0.5659], ["V", "2a", 0.2086, 0, 0.1342], ["V", "2a", 0.7046, 0, 0.5551], ["Se", "2a", 0.1072, 0, 0.4066], ["Se", "2a", 0.2811, 0, 0.7769], ["Se", "2a", 0.6264, 0, 0.9084], ["Se", "2a", 0.8055, 0, 0.2813]], "relaxed_in": "r²SCAN+rVV10", "starting_structure": "a calculated one from the Alexandria database"}, "values": {"sites": {"In1": {"Vzz_1e21_V_per_m2": -7.96, "asymmetry": 0.07, "Vzz_axis": "at 51° to its shortest bond (to Se)", "isotope": "115In", "quadrupole_coupling_size_MHz": 149, "highest_NQR_line_MHz": 24.8}, "In2": {"Vzz_1e21_V_per_m2": -10.2, "asymmetry": 0.17, "Vzz_axis": "towards a neighbouring Se", "isotope": "115In", "quadrupole_coupling_size_MHz": 190, "highest_NQR_line_MHz": 31.5}, "V1": {"Vzz_1e21_V_per_m2": 1.53, "asymmetry": 0.19, "isotope": "51V", "quadrupole_coupling_size_MHz": 1.92, "highest_NQR_line_MHz": 0.41}, "V2": {"Vzz_1e21_V_per_m2": 3.38, "asymmetry": 0.03, "isotope": "51V", "quadrupole_coupling_size_MHz": 4.25, "highest_NQR_line_MHz": 0.911}, "Se1": {"Vzz_1e21_V_per_m2": 6.76, "asymmetry": 0.22}, "Se2": {"Vzz_1e21_V_per_m2": 5.51, "asymmetry": 0.07}, "Se3": {"Vzz_1e21_V_per_m2": -5.64, "asymmetry": 0.63}, "Se4": {"Vzz_1e21_V_per_m2": -4.69, "asymmetry": 0.78}}}, "ground_state": {"method": "r²SCAN+rVV10", "program": "dft", "energy_above_hull_meV_per_atom": 126, "magnetic_order": "ferromagnetic", "kind_of_order_is_decided_in_this_method": false}, "notes_on_the_results": {"notes": ["By Löwdin's projections, In1's p orbital along the axis of Vzz holds 0.51 electrons, and the two across it 0.40 each on average; In2's p orbital along the axis of Vzz holds 0.46 electrons, and the two across it 0.38 each on average. These counts move charge from anions to cations, so they compare only between sites with like neighbours, and to about 0.03 electron. In our tests an imbalance of under 0.2 electron followed the gradient poorly.", "The remaining notes are on the crystal's structure and ground state.", "The crystal's relaxation began in space group R3m with 4 atoms in the primitive cell, and didn't keep that symmetry.", "The magnetic order is undecided, since an order that lay near or below parallel spins in rougher runs has no final run on this structure.", "Calculated moments can open a gap as narrow as this crystal's in one that is really a metal, as r²SCAN's do in TaSe₂, though a real gap may also be wider."]}, "run_times": {"this_property": ["r²SCAN+rVV10 single point with electric field gradients (16 atoms, 784 k-points, spin-polarised): 9.7 min on 16 vCPUs (Intel Xeon).", "r²SCAN+rVV10 single point (16 atoms, 784 k-points, spin-polarised): 9.3 min on 16 vCPUs (Intel Xeon).", "Together these used 5.1 vCPU-hours."]}}